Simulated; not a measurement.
{"formula": "LaScPt2", "space_group": "Amm2", "property": "optical response and colour of a metal", "method": {"name": "r²SCAN", "program": "dft", "known_error": "In our tests on 21 metals, its reflectance near 633 nm missed the measured one by 4 percentage points in the median, but by 19 to 28 in copper, TiN and AuAl₂, and in an earlier test by 38 in VN."}, "notes": ["The spectrum is that of independent particles, without local fields or spin–orbit coupling. The free electrons' damping isn't calculated, but taken as 0.1 eV. The transitions between bands are smeared by 0.1 eV, and their lifetimes, which would smooth peaks and dips, are left out.", "A reflectance is a flat surface's at normal incidence, and the colour is that of its mirror reflection in daylight. They and ε are means over polarisations. The film is free-standing and has that mean ε, and the sunlight is AM1.5G. The sphere is far smaller than the wavelength, and a value for a range is a mean over photon energy. The dip is the lowest clear local minimum from 390 to 750 nm, and its place is only rough.", "r²SCAN misplaces the f levels of La, so the transitions from or to them are unreliable.", "The lowest plasmon is taken as the first energy at which ε₁ rises through zero with an ε₂ under 2, or under 5 if that zero is sharp. The strongest peak of energy loss can lie far higher. Over 8 eV ε₁ often grazes zero, so the plasmon can be many eV wide, and another zero could have counted. Its energy hasn't been tested against measurement."], "structure": {"cell": {"a": 4.492, "b": 3.726, "c": 10.512}, "sites": [["La", "2a", 0, 0, 0], ["Sc", "2b", 0.5, 0, 0.2754], ["Pt", "2a", 0, 0, 0.7324], ["Pt", "2b", 0.5, 0, 0.558]], "relaxed_in": "r²SCAN", "starting_structure": "a calculated one from the Alexandria database"}, "values": {"unscreened_plasma_energy_of_free_electrons_eV": 4.03, "least_unscreened_plasma_energy_over_polarisations_eV": 2.81, "polarisation_of_plasmon_and_onset": "along a", "lowest_plasmon_eV": 12.15, "interband_onset_eV": null, "reflectance_percent": {"450 nm": 43, "550 nm": 47, "633 nm": 45, "650 nm": 45}, "permittivity_at_633_nm": {"ε1": 5.7, "ε2": 15}, "dip_in_reflectance": {"wavelength_nm": 740, "reflectance_percent": 41}, "interband_ε2": {"0.5 eV": 69, "0.75 eV": 39, "1 eV": 24, "1.25 eV": 13, "1.5 eV": 11, "2 eV": 15, "3 eV": 13, "5 eV": 9.7}, "colour_CIELAB": {"L*": 73, "a*": -2, "b*": 2, "C*": 3}, "sunlight_absorbed_by_an_opaque_piece_percent": 47, "daylight_through_a_10_nm_film_percent": 28, "width_of_hyperbolic_range_eV": 0.0, "absorption_of_a_small_sphere_in_water_um2_per_um3": {"400 to 700 nm": 15, "700 to 1350 nm": 8.3}, "mean_interband_ε2_from_800_to_2500_nm": 28}, "ground_state": {"method": "r²SCAN", "program": "dft", "energy_above_hull_meV_per_atom": 101, "magnetic_order": "none"}, "notes_on_the_results": {"notes": ["The free electrons' plasma energy is 4.03 eV (4.6 along a, 4.4 along b and 2.8 along c). The plasmon is given for light polarised along a, where the crystal conducts best. That polarisation's ε₁ first rises through zero at 1.57 eV, but with an ε₂ of 10 that is too damped to count as a plasmon. The lowest zero that is sharp, or has little loss, is the plasmon at 12.15 eV.", "Up to 8 eV, the mean ε₂ of the transitions between bands has a local peak of 16 at 2.2 eV. For light polarised along a, the ε₂ of the transitions between bands is already over 1 at 0.3 eV, the lowest energy that is looked at, so no onset is given. A clear window, in which it stays under 1 just above the plasmon, is looked for only where the plasmon lies under 5 eV.", "At 633 nm, depending on the polarisation, it reflects 45% along a, 42% along b and 47% along c, a contrast of 5 points.", "Between 0.5 and 5 eV, a small sphere of it in water absorbs with its most prominent peak at 1.48 eV, where its cross-section for each volume is 13 μm² per μm³ and ε is −3.2 + 9.3i for the polarisation that absorbs most. By 5 eV that cross-section has risen further, to 52. The sphere's plasmon needs ε₁ near −3.5 and a small ε₂.", "From 3.96 eV to 4.72 eV, ε₁ is negative for one polarisation and positive for another, and that is the widest of several such stretches. But to count as hyperbolic it has to be larger in size than ε₂ in both, and no such range is 0.05 eV wide. Within that stretch it comes nearest at 4.12 eV, where ε is −2.1 + 12i along a, 1.6 + 10i along b and 1.1 + 13i along c."]}, "run_times": {"this_property": ["r²SCAN single point with independent-particle optics (4 atoms, 672 k-points, 336-point k-mesh for the optics, 84 bands, k·p interpolation between the k-points): 70 s on 4 vCPUs (Intel Xeon)."]}}